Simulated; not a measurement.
{"formula": "Sm2NiMnO6", "space_group": "P2_1/c", "property": "electric field gradients and quadrupole couplings", "method": {"name": "r²SCAN+U (U = 2.4 eV on Ni and 1.7 eV on Mn)", "program": "our DFT code", "known_error": "In our tests on 74 crystals, none a known magnet or with a U, 83 quadrupole couplings lay typically 10% from the measured ones, but small ones can be far off, and in four salts with nearly degenerate d orbitals Fe's Mössbauer splittings were mostly 1.6 to 3 times too large."}, "notes": ["The gradients are for atoms at rest. Vzz is the tensor's principal value of largest size. A coupling is the size of eQVzz/h, for the isotope's tabulated quadrupole moment Q (Stone, IAEA, INDC(NDS)-0833, 2021). A site's number counts its element's sites in the structure's order.", "The gradient at Ni is less sure than the known error says. In our repeats of gradients over 0.3 × 10²¹ V/m² that passed our other checks, our DFT code's and VASP's sizes differed by over a quarter at 17 of 48 sites of Ni and 12 of 44 of Ir, against 4% of all others.", "The gradients are those of the magnetic state, whose order, uneven filling of the orbitals or slight distortion can give a site a gradient or an asymmetry that the structure's symmetry forbids. Where it makes a site's atoms differ, the largest is given. An NQR line leaves out the hyperfine field of that order, which would split it.", "Any hyperfine field from the 4f moments of Sm is left out.", "The remaining notes are on the crystal's structure and ground state.", "Sm is calculated as trivalent, with its 4f electrons held in the core, so their moment and levels are left out. Its PAW file is pslibrary's, regenerated with an added f projector that was set by agreement with VASP.", "Sm's empty 4f level may really lie below the conduction band, and narrow the gap.", "In our tests on oxides, the gap in r²SCAN with a U missed measured ones by 0.5 eV on average, and was about as often too wide as too narrow.", "r²SCAN+U can choose the wrong magnetic order, or give one to a crystal that really has none."], "structure": {"cell": {"a": 5.33, "b": 5.533, "c": 9.277, "beta": 124.92}, "sites": [["Sm", "4e", 0.2351, 0.0594, 0.7494], ["Ni", "2a", 0, 0, 0], ["Mn", "2d", 0.5, 0, 0.5], ["O", "4e", 0.1666, 0.1953, 0.4547], ["O", "4e", 0.259, 0.7141, 0.4519], ["O", "4e", 0.3474, 0.0236, 0.2584]], "relaxed_in": "r²SCAN+U (U = 2.4 eV on Ni and 1.7 eV on Mn)", "starting_structure": "a calculated one from the Materials Project"}, "values": {"sites": {"Sm": {"Vzz_1e21_V_per_m2": null}, "Ni": {"Vzz_1e21_V_per_m2": -1.04, "asymmetry": 0.64, "isotope": "61Ni", "quadrupole_coupling_size_MHz": 4.08, "highest_NQR_line_MHz": 2.17}, "Mn": {"Vzz_1e21_V_per_m2": 0.85, "asymmetry": 0.56, "Vzz_axis": "towards a neighbouring O", "isotope": "55Mn", "quadrupole_coupling_size_MHz": 6.79, "highest_NQR_line_MHz": 1.93}, "O1": {"Vzz_1e21_V_per_m2": 7.32, "asymmetry": 0.23, "isotope": "17O", "quadrupole_coupling_size_MHz": 4.53, "highest_NQR_line_MHz": 1.34}, "O2": {"Vzz_1e21_V_per_m2": 7.64, "asymmetry": 0.25, "isotope": "17O", "quadrupole_coupling_size_MHz": 4.73, "highest_NQR_line_MHz": 1.4}, "O3": {"Vzz_1e21_V_per_m2": 7.45, "asymmetry": 0.11, "isotope": "17O", "quadrupole_coupling_size_MHz": 4.61, "highest_NQR_line_MHz": 1.38}}}, "ground_state": {"method": "r²SCAN+U", "program": "our DFT code", "energy_above_hull_meV_per_atom": 0, "magnetic_order_without_4f_moments": "ferromagnetic"}, "notes_on_the_results": {"notes": ["In 10²¹ V/m², Vzz comes out as −11.8 (asymmetry 0.21) at Sm. That isn't given as a value, since the 4f electrons are frozen as a round shell, which leaves out their own gradient.", "By Löwdin's projections, Mn's d orbitals hold 4.99 electrons, and dxy + dx²−y² − (dxz + dyz)/2 − dz² is +0.01, with z along the axis of Vzz. These counts move charge from anions to cations, so they compare only between sites with like neighbours, and to about 0.03 electron. A positive imbalance makes Vzz more positive, but uneven p orbitals, which aren't counted, often outweigh it."]}, "run_times": {"this_property": ["Our DFT code, r²SCAN+U single point with electric field gradients (20 atoms, 200 k-points, spin-polarised): 39 s on 16 vCPUs (AMD EPYC).", "Our DFT code, r²SCAN+U single point (20 atoms, 200 k-points, spin-polarised): 53 s on 16 vCPUs (AMD EPYC).", "Together these used 25 vCPU-minutes."]}}